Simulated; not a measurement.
{"formula": "Zn2Ga2O5", "space_group": "R3m", "property": "quasiparticle band gap", "method": {"name": "G₀W₀ from r²SCAN with the DFT code's correction for the incomplete basis and the self-energy's off-diagonal terms, without phonons or spin–orbit coupling, but for the values that name the coupling", "program": "The DFT code, with the basis correction and the off-diagonal terms from", "known_error": "In our tests on 8 compounds of Zn, G₀W₀ from r²SCAN with the basis correction and the self-energy's diagonal alone missed 4 measured band gaps by 0.3 eV on average (by 11% in the median) and by 0.6 at worst, and was too wide in 3 and too narrow in 1. It lay from 0.13 eV below to 1.20 eV above the 4 measured optical gaps, which excitons can lower, and differed from them by 18% in the median. Spin–orbit coupling was included in those tests. This record also has the off-diagonal terms, which usually narrow the gaps of Zn's oxides. With them and with spin–orbit coupling, in 3 compounds of Zn, G₀W₀ from r²SCAN missed 3 measured band gaps by 0.2 eV on average (by 9% in the median) and by 0.3 at worst, and was too wide in 2 and too narrow in 1."}, "notes": ["For the gap with spin–orbit coupling, each band edge is moved as the coupling moves it in r²SCAN.", "Excitons absorb light below this gap: by some tens of meV in a covalent semiconductor, by up to several tenths of an eV in an oxide, and by 1 to 4 eV where molecular ions or separate groups, such as NO₂⁻ or VO₄³⁻, hold them.", "Coordinates of k are in the reciprocal axes of the conventional cell."], "caution": "Some of these results are doubtful; see the notes after them.", "values": {"band_gap_eV": 3.78, "gap_type": "direct, or nearly so", "valence_top_at": "Γ", "conduction_bottom_at": "Γ", "least_direct_gap_eV": 3.78, "numerical_error_eV": 0.25, "quasiparticle_weight_at_valence_top": 0.77, "quasiparticle_weight_at_conduction_bottom": 0.83, "gap_between_the_same_states_in_r²SCAN_eV": 1.74, "gap_between_the_same_states_with_bare_exchange_eV": 12.0, "band_gap_with_spin_orbit_eV": 3.76, "least_direct_gap_with_spin_orbit_eV": 3.76}, "structure": {"cell": {"a": 3.176, "c": 33.635}, "sites": [["Zn", "3a", 0, 0, 0], ["Zn", "3a", 0, 0, 0.1598], ["Ga", "3a", 0, 0, 0.4133], ["Ga", "3a", 0, 0, 0.5798], ["O", "3a", 0, 0, 0.08], ["O", "3a", 0, 0, 0.2183], ["O", "3a", 0, 0, 0.3538], ["O", "3a", 0, 0, 0.4728], ["O", "3a", 0, 0, 0.9415]], "relaxed_in": "r²SCAN", "starting_structure": "a calculated one from the Alexandria database"}, "ground_state": {"method": "r²SCAN", "program": "dft", "energy_above_hull_meV_per_atom": 89, "band_gap_eV": 1.73, "magnetic_order": "none"}, "notes_on_the_results": {"notes": ["Other k-points, in another valley or along a flat band, lie so near an edge in energy that whether the gap is direct is too close to tell. Taken at face value, the valence band is about as high at the zone-boundary point k = (0, 0, 1.5) as at Γ.", "On 64 k-points, with the screening and the empty bands cut off at 100 eV, G₀W₀'s gap is an unconverged 3.28 eV between the two states that form the edges with the basis correction, but before the bands mix. Extrapolating the mesh, from 25 and 64 points, changes that by +0.05 eV. The DFT code's own correction for the incomplete basis, taken from two further runs on that finer mesh, one without it and one with it and with the program's own choice of bands and screening cutoff, changes it by +0.57 eV. The self-energy's off-diagonal terms, which let the bands mix, are from one more run on that mesh, and change the gap by −0.12 eV. The numerical error is about ±0.25 eV, mostly from the basis. The basis's share of that error isn't measured for this crystal, but is taken as 40% of the correction, and at least 0.25 eV. That of the mixing isn't estimated, and is left out.", "G₀W₀ more than doubles r²SCAN's gap, so it depends more than usual on that start. In our tests on 14 such crystals (with an extrapolated basis), a start from HSE06 gave 0.1 to 1.3 eV more, with a median of 0.45.", "Where r²SCAN mixes Zn's filled 3d levels into the valence top, the off-diagonal terms can undo part of that and raise the top, though no second code has checked by how much.", "The weights Z, the gaps between the same states and any remark on the bands' order are for the states before they mix.", "The compact d levels of Zn converge very slowly with the basis in GW, so where they form a band edge, the gap rests on the DFT code's correction for that basis, and may be off by a few tenths of an eV. Its accuracy isn't established for Zn, where the error may be larger.", "The quasiparticle equation is linearised, but for the off-diagonal terms' effect, which is the difference between its roots with and without them. The weights Z are from the runs without the basis correction.", "The DFT code gives the quasiparticle levels and their correction for the basis, and our own scripts extrapolate them in k-points and interpolate them onto a denser mesh of k-points."]}, "run_times": {"this_property": ["G₀W₀@r²SCAN quasiparticle energies with their ground state, 2 runs (9 atoms, 262 bands, 100 eV screening cutoff): 12 s (25 k-points) and 26 s (64 k-points) on 4 vCPUs (Intel Xeon).", "r²SCAN single point with band energies (9 atoms, 98 k-points, bands at 8 k-points): 10 s on 4 vCPUs (Intel Xeon).", "G₀W₀@r²SCAN quasiparticle energies without the basis correction, with their ground state (9 atoms, 64 k-points, 262 bands, 100 eV screening cutoff): 43 s on 4 vCPUs (Intel Xeon).", "G₀W₀@r²SCAN quasiparticle energies with the basis correction, with their ground state (9 atoms, 64 k-points, 185 bands, 100 eV screening cutoff): 50 s on 4 vCPUs (Intel Xeon).", "G₀W₀@r²SCAN quasiparticle energies with the basis correction and off-diagonal terms, with their ground state (9 atoms, 64 k-points, 185 bands, 100 eV screening cutoff): 49 s on 4 vCPUs (Intel Xeon).", "r²SCAN+SOC single point with band energies (9 atoms, 98 k-points, with a search for the band edges over many further k-points): 15 s on 16 vCPUs (Intel Xeon).", "Together these used 17 vCPU-minutes."]}}